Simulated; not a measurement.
{"formula": "YBiSn2O7", "space_group": "Imma", "property": "refractive index and optical absorption", "method": {"name": "r²SCAN with spin–orbit coupling, by independent particles, with the shift that would give HSE06's gap without the coupling, and without excitons, local fields or phonons", "program": "dft", "known_error": "In our tests it missed 15 measured gaps of compounds of Tl, Pb or Bi by 0.4 eV on average, mostly too low, and eight refractive indices were 4% too high."}, "notes": ["Each transition is smeared by 0.1 eV, which limits how well an onset is placed.", "The remaining notes are on the crystal's structure and ground state.", "With spin–orbit coupling a gap in r²SCAN is usually too narrow, so it needn't be nearer the real one than the gap without."], "structure": {"cell": {"a": 7.397, "b": 7.455, "c": 10.526}, "sites": [["Y", "4a", 0, 0, 0], ["Bi", "4c", 0.25, 0.25, 0.25], ["Sn", "4b", 0, 0, 0.5], ["Sn", "4d", 0.25, 0.25, 0.75], ["O", "4e", 0, 0.25, 0.1158], ["O", "4e", 0, 0.25, 0.4172], ["O", "4e", 0, 0.25, 0.8344], ["O", "16j", 0.2123, 0.0432, 0.6226]], "relaxed_in": "r²SCAN", "starting_structure": "a calculated one from the Materials Project"}, "values": {"refractive_index_at_long_wavelengths": 2.14, "electronic_permittivity": 4.6, "refractive_index_at_589_nm": 2.21, "refractive_index_at_589_nm_by_polarisation": {"along a": 2.2, "along b": 2.22, "along c": 2.22}, "birefringence_at_long_wavelengths": 0.021, "birefringence_at_589_nm": 0.027, "abbe_number": 22, "onset_of_direct_absorption_at_1_per_μm_eV": 4.05, "onset_above_band_gap_eV": 0.37, "onset_of_direct_absorption_at_10_per_μm_eV": 4.29, "direct_absorption_at_589_nm_per_μm": 0, "efficiency_of_an_ideal_solar_cell_0.5_μm_thick_by_direct_absorption_percent": 0.0}, "ground_state": {"method": "r²SCAN", "program": "dft", "energy_above_hull_meV_per_atom": 9, "magnetic_order": "none"}, "notes_on_the_results": {"notes": ["Every transition is moved up by 0.69 eV, which without the coupling would make the least direct gap 4.18 eV, as in HSE06. The coupling narrows r²SCAN's least direct gap by 0.50 eV, to 2.99 eV, which the shift makes 3.68 eV. It narrows r²SCAN's band gap by 0.50 eV, and the same change turns the 4.18 eV in HSE06 into 3.68 eV.", "Direct absorption that is under 1 per μm, but can still matter in a thick piece, begins at the least direct gap of 3.68 eV.", "Some polarisation reaches 1 per μm at 3.99 eV, and at 4.14 eV all of them do, a spread of 0.15 eV. By axis, it is first reached at 4.09 eV along a, 4.14 eV along b and 3.99 eV along c.", "Up to 11 eV, the mean ε₂, smoothed, has peaks of 3.8 at 4.8 eV, 4.6 at 6.6 eV and 5.4 at 7.6 eV.", "Without the coupling, by the same functional and shift, absorption would reach 1 per μm at 4.61 eV, which is 0.43 eV above its band gap of 4.18 eV; the spread between polarisations would be 0.24 eV; the index at 589 nm would be 2.17; the Abbe number would be 27.6; a film's efficiency would be 0.0%.", "The remaining notes are on the crystal's structure and ground state.", "Without spin–orbit coupling, a wide gap in r²SCAN of an oxide of Bi is typically within about 10% of the measured edge of absorption."]}, "run_times": {"this_property": ["HSE06 single point with band energies (22 atoms, 16 k-points, bands at 4 k-points): 18 s on 16 vCPUs (AMD EPYC).", "r²SCAN+SOC single point with band energies (22 atoms, 3×3×3 k-mesh, with a search for the band edges over many further k-points): 19 s on 16 vCPUs (AMD EPYC).", "r²SCAN+SOC single point with independent-particle optics (22 atoms, 4×4×4 k-mesh, 12×12×12 k-mesh for the optics, 148 empty bands): 32 min on 32 vCPUs (AMD EPYC).", "r²SCAN single point with independent-particle optics (22 atoms, 4×4×4 k-mesh, 12×12×12 k-mesh for the optics, 74 empty bands): 3.6 min on 16 vCPUs (AMD EPYC).", "r²SCAN single point with independent-particle optics (22 atoms, 72 k-points, 74 empty bands): 6.0 min on 4 vCPUs (AMD EPYC).", "Together these used 19 vCPU-hours."]}}